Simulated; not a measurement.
{"formula": "TlIn5S8", "space_group": "Cm", "property": "refractive index and optical absorption", "method": {"name": "r²SCAN by independent particles, moved to HSE06's gap, without excitons, local fields, phonons or spin–orbit coupling", "program": "dft", "known_error": "In our tests on 54 crystals with direct gaps over 1.2 eV, it missed the refractive index measured below the gap by 3% on average, while Abbe numbers were about a quarter too high, and absorption near the edge was often only half the measured."}, "notes": ["If p, d or f levels of Tl form a band edge, spin–orbit coupling mixes them, which can brighten a weak or forbidden transition, though not one that parity forbids, and can shrink the spread between polarisations.", "The onsets share the error of HSE06's gap. In our tests on 150 semiconductors to which it gave 1 to 4 eV, HSE06 missed the measured gap by 0.3 eV on average, and was up to about 1 eV too narrow in ionic ones.", "Coordinates of k are in the reciprocal axes of the conventional cell.", "The remaining notes are on the crystal's structure and ground state.", "The gap in r²SCAN is typically 20 to 30% too narrow, by our tests."], "values": {"refractive_index_at_long_wavelengths": 2.6, "electronic_permittivity": 6.77, "refractive_index_at_589_nm": 2.82, "refractive_index_at_589_nm_by_polarisation": {"along b": 2.8, "at 50° from c": 2.81, "at 37° from a": 2.84}, "birefringence_at_long_wavelengths": 0.031, "birefringence_at_589_nm": 0.049, "abbe_number": null, "onset_of_direct_absorption_at_1_per_μm_eV": 2.74, "onset_above_band_gap_eV": 0.18, "onset_of_direct_absorption_at_10_per_μm_eV": 3.18, "direct_absorption_at_589_nm_per_μm": 0, "efficiency_of_an_ideal_solar_cell_0.5_μm_thick_by_direct_absorption_percent": 7.9}, "structure": {"cell": {"a": 19.226, "b": 3.874, "c": 9.299, "beta": 103.26}, "sites": [["Tl", "2a", 0, 0, 0], ["In", "2a", 0.1143, 0, 0.4263], ["In", "2a", 0.1835, 0, 0.8516], ["In", "2a", 0.4685, 0, 0.5159], ["In", "2a", 0.7571, 0, 0.18], ["In", "2a", 0.8256, 0, 0.6112], ["S", "2a", 0.0545, 0, 0.6422], ["S", "2a", 0.2304, 0, 0.3619], ["S", "2a", 0.3023, 0, 0.0408], ["S", "2a", 0.401, 0, 0.734], ["S", "2a", 0.5386, 0, 0.3016], ["S", "2a", 0.6337, 0, 0.9907], ["S", "2a", 0.7079, 0, 0.6702], ["S", "2a", 0.8834, 0, 0.3932]], "relaxed_in": "r²SCAN", "starting_structure": "a calculated one from the Materials Project"}, "ground_state": {"method": "r²SCAN", "program": "dft", "energy_above_hull_meV_per_atom": 6, "magnetic_order": "none"}, "notes_on_the_results": {"notes": ["Every transition is moved up by 0.42 eV, which makes the least direct gap 2.62 eV, as in HSE06. The band gap in HSE06 is 2.56 eV, and without phonons nothing is absorbed between the two.", "The transition across r²SCAN's least direct gap, at the zone-boundary point k = (1, 0, 0), is weak: its Kane energy 2|p|²/m is 0.10 eV, as a mean over polarisations. The first transition at that point whose mean Kane energy is 1 eV or more lies 0.66 eV higher.", "Some polarisation reaches 1 per μm at 2.67 eV, and at 2.79 eV all of them do, a spread of 0.12 eV. The first polarisation lies perpendicular to the bc plane and the last along b, 90° apart.", "Up to 10 eV, the mean ε₂, smoothed by 0.1 eV, has a peak of 10 at 5.3 eV.", "The mean index rises by 0.2199 from 656 to 486 nm, for an Abbe number of 8.3, which doesn't count, since the crystal absorbs at or near those wavelengths.", "Sunlight (AM1.5G) offers 5.5 mA/cm² above the band gap of 2.56 eV, of which a film 500 nm thick on a mirror, with no reflection at its front, absorbs 3.8 by direct transitions. With only the radiative loss of a perfect absorber with that gap, a film's efficiency would be 7.9%."]}, "run_times": {"this_property": ["HSE06 single point with band energies (14 atoms, 36 k-points, bands at 6 k-points): 54 s on 16 vCPUs (Intel Xeon).", "r²SCAN single point with independent-particle optics (14 atoms, 60 k-points, 126 bands, k·p interpolation between the k-points): 2.5 min on 4 vCPUs (Intel Xeon).", "r²SCAN single point with independent-particle optics (14 atoms, 60 k-points, 1 k-point for the optics, 25 empty bands): 63 s on 4 vCPUs (Intel Xeon).", "Together these used 29 vCPU-minutes."]}}